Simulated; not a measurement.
{"formula": "Ti2Fe2RuIrAl2", "space_group": "P-4m2", "property": "Mössbauer parameters", "of": {"nucleus": "99Ru"}, "method": {"name": "r²SCAN", "program": "dft", "known_error": "These runs use the DFT code's usual PAW data, as the ground state did."}, "notes": ["The parameters are for atoms at rest. Velocities are for the γ ray of 89.4 keV. The coupling is eQVzz, for the excited level's tabulated quadrupole moment Q of +231 mb (Stone, IAEA, INDC(NDS)-0833, 2021).", "The hyperfine field rests on the calculated magnetic order, leaves out its orbital and dipolar parts, which can be as large, and isn't given as a value. In our tests on two oxides, with parallel spins, it was 0.9 and 2.9 times the measured one.", "The isomer shift is against Ru metal, from the density at the nucleus by a straight line that is fitted to the measured shifts of 11 sites. Four of those are complex ions, which we calculated in salts of our own choice. We haven't compared this nucleus's calculated couplings with measured ones.", "Spin–orbit coupling is left out, which can move the gradients at and beside Ir. In our tests it moved some heavy elements' by next to nothing, and Bi's in Bi₂Se₃ by over half.", "The gradients are those of the magnetic state, whose order, uneven filling of the orbitals or slight distortion can give a site a gradient or an asymmetry that the structure's symmetry forbids.", "A range runs over a site's atoms, which the magnetic state makes differ.", "The remaining notes are on the crystal's structure and ground state.", "r²SCAN puts the magnetic metals Cr, Fe and Co too low in energy beside many of their compounds, so one that has been made can seem unstable, most of all where that element is among its competing phases.", "r²SCAN can give a metal moments that are too large, or that the real one lacks, and can choose the wrong order."], "caution": "The crystal's structure or ground state is in some doubt; see the notes after the results.", "structure": {"cell": {"a": 4.216, "c": 5.952}, "sites": [["Ti", "2g", 0, 0.5, 0.2416], ["Fe", "1a", 0, 0, 0], ["Fe", "1c", 0.5, 0.5, 0.5], ["Ru", "1b", 0.5, 0.5, 0], ["Ir", "1d", 0, 0, 0.5], ["Al", "2g", 0, 0.5, 0.7537]], "relaxed_in": "r²SCAN", "starting_structure": "a calculated one from the Open Quantum Materials Database"}, "values": {"sites": {"Ru": {"isomer_shift_mm_per_s": -0.1, "quadrupole_coupling_mm_per_s": {"from": 0.09, "to": 0.25}, "Vzz_1e21_V_per_m2": {"from": 1.14, "to": 3.19}, "asymmetry": {"from": 0.56, "to": 0.7}, "contact_hyperfine_field_T": null}}}, "ground_state": {"method": "r²SCAN", "program": "dft", "energy_above_hull_meV_per_atom": 37, "magnetic_order": "ferrimagnetic"}, "notes_on_the_results": {"notes": ["At Ru the calculation gives a contact hyperfine field of −12.4 to +6.1 T, counted as positive along the crystal's net spin moment.", "The remaining notes are on the crystal's structure and ground state.", "In its magnetic order, a distortion strains the crystal by up to 0.3% and shifts atoms by up to 0.04 Å, which is averaged out in the structure that is given."]}, "run_times": {"this_property": ["r²SCAN single point with electric field gradients (32 atoms, 245 k-points, spin-polarised): 4.5 min on 16 vCPUs (Intel Xeon).", "r²SCAN single point with electric field gradients on a coarser k-mesh as a check (32 atoms, 128 k-points, spin-polarised): 2.9 min on 16 vCPUs (Intel Xeon).", "Together these used 2.0 vCPU-hours."]}}